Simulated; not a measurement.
{"formula": "Ga2GeSe", "space_group": "I-42d", "property": "Raman spectrum", "method": {"name": "harmonic modes at Γ, from force constants, Born charges and Raman tensors by perturbation theory in r²SCAN, with Placzek's formula for a powder's areas at 532 nm and 300 K, off resonance", "program": "The DFT code, with our own scripts for the modes, their symmetries and their areas", "known_error": "In our tests on 40 insulators, half of 110 measured Raman lines were met within 1.4%, and nine in ten within 7%; the line of largest area was the one that is measured strongest in 8 of 10 crystals (whose spectra we took from memory), and no efficiency was set against a measured one."}, "notes": ["Strongest means of largest area. Widths aren't calculated, and a narrow line may stand taller.", "Only a few kinds of bond are examined in naming a mode's motion, so it may also stretch others."], "caution": "Some of these results are doubtful; see the notes after them.", "structure": {"cell": {"a": 5.728, "c": 11.579}, "sites": [["Ga", "8d", 0.2283, 0.25, 0.125], ["Ge", "4a", 0, 0, 0], ["Se", "4b", 0, 0, 0.5]], "relaxed_in": "r²SCAN", "starting_structure": "a calculated one from the Alexandria database"}, "values": {"lines_allowed_by_symmetry": 13, "strongest_line_cm-1": 186, "strongest_line_percent_of_area": 45, "strongest_line_efficiency_1e-9_per_cm_per_sr": 10000, "total_efficiency_1e-9_per_cm_per_sr": 23000, "lines": [{"frequency_cm-1": 70, "symmetry": "E", "area_percent_of_strongest": 7, "kinetic_energy_and_motion": "Ga 66%, Se 20%"}, {"frequency_cm-1": 90, "symmetry": "E", "area_percent_of_strongest": 9, "kinetic_energy_and_motion": "Ga 64%, Ge 31%"}, {"frequency_cm-1": 103, "symmetry": "B1", "area_percent_of_strongest": 14, "kinetic_energy_and_motion": "Ga 62%, Ge 24%"}, {"frequency_cm-1": 104, "symmetry": "B2", "area_percent_of_strongest": 2, "kinetic_energy_and_motion": "Ga 58%, Ge 25%, Se 17%"}, {"frequency_cm-1": 162, "symmetry": "E", "area_percent_of_strongest": "<1", "kinetic_energy_and_motion": "Se 75%, Ge 19%; stretches Ga–Se"}, {"frequency_cm-1": 164, "symmetry": "B1", "area_percent_of_strongest": 4, "kinetic_energy_and_motion": "Se 86%; stretches Ga–Se"}, {"frequency_cm-1": 169, "symmetry": "B2", "area_percent_of_strongest": 2, "kinetic_energy_and_motion": "Se 56%, Ga 43%; stretches Ga–Se"}, {"frequency_cm-1": 184, "symmetry": "E", "area_percent_of_strongest": 7, "kinetic_energy_and_motion": "Se 69%, Ga 28%; stretches Ga–Se"}, {"frequency_cm-1": 186, "symmetry": "A1", "area_percent_of_strongest": 100, "kinetic_energy_and_motion": "Ga 100%"}, {"frequency_cm-1": 241, "symmetry": "E", "area_percent_of_strongest": 9, "kinetic_energy_and_motion": "Ge 57%, Ga 39%; stretches Ga–Ge"}, {"frequency_cm-1": 248, "symmetry": "B1", "area_percent_of_strongest": "<1", "kinetic_energy_and_motion": "Ge 71%, Ga 29%; stretches Ga–Ge"}, {"frequency_cm-1": 286, "symmetry": "E", "area_percent_of_strongest": 45, "kinetic_energy_and_motion": "Ge 51%, Ga 49%; stretches Ga–Ge"}, {"frequency_cm-1": 297, "symmetry": "B2", "area_percent_of_strongest": 20, "kinetic_energy_and_motion": "Ga 51%, Ge 49%; stretches Ga–Ge"}], "optical_modes_by_where_symmetry_allows_them": {"Raman": "A1 + 3B1", "Raman and infrared": "3B2 + 6E", "neither Raman nor infrared": "2A2"}, "mean_electronic_permittivity": 12.28}, "ground_state": {"method": "r²SCAN", "program": "dft", "energy_above_hull_meV_per_atom": 0, "magnetic_order": "none"}, "notes_on_the_results": {"notes": ["In the vibration at 186 cm⁻¹, with the largest move of an atom taken as 0.1 Å, the first-order changes of length include +0.05 Å for Ga–Ge (2.42 Å long) and −0.06 Å for Ga–Se (2.56 Å long).", "With a least direct gap of only 0.84 eV in r²SCAN, the Raman strengths are rough, and in our test a gap of 1.2 eV gave ZnO the wrong strongest line. They grow fast as a gap narrows, so any error in the gap shows in them, and a laser of 2.33 eV that is near the real gap, or above it, gives other strengths, by resonance.", "Polar modes are given at their transverse frequencies, with only the Raman area that is scattered within about 15 cm⁻¹ of those. Their longitudinal and oblique waves scatter at other frequencies, up to 302 cm⁻¹, and are left out of the lines, the total and the shares.", "A separate calculation of its harmonic spectrum, by frozen waves, found no imaginary mode at its own wavevectors.", "The remaining notes are on the crystal's structure and ground state.", "At its size, the gap in r²SCAN is typically 20 to 40% too narrow, by our tests, and can be under half the real one."]}, "run_times": {"this_property": ["r²SCAN DFPT Γ-point phonons, permittivity and Born charges with their ground state (8 atoms, 147 k-points, further k-points of its own for the field's response): 79 s on 16 vCPUs (AMD EPYC).", "r²SCAN DFPT Raman tensors and χ⁽²⁾ with their ground state (8 atoms, 4×4×4 k-mesh, 9×9×9 k-mesh for the density and further k-points of its own for the field's response): 12 min on 16 vCPUs (AMD EPYC).", "Together these used 3.4 vCPU-hours."]}}